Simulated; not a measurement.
{"formula": "Pd2AuF8", "space_group": "C2/m", "property": "band gap and magnetic moments under pressure", "method": {"name": "r²SCAN, from cells of slightly less and more volume with the shape and atoms relaxed, at 0 K", "program": "dft", "known_error": "In our tests of r²SCAN on nine mostly stiff crystals without moments, the gap's dE/d ln V was on average 1.0 eV from the measured one and its dE/dP 7 meV per GPa, though a soft crystal's error per GPa can be many times that, and those tests say nothing of a magnet's slopes."}, "notes": ["The slopes leave out spin–orbit coupling, which can change them.", "The remaining notes are on the crystal's structure and ground state.", "r²SCAN can choose the wrong magnetic order, or give one to a crystal that really has none."], "caution": "Some of these results are doubtful; see the notes after them.", "structure": {"cell": {"a": 10.446, "b": 6.773, "c": 4.449, "beta": 91.24}, "sites": [["Pd", "4i", 0.3914, 0, 0.7518], ["Au", "2a", 0, 0, 0], ["F", "4i", 0.2101, 0, 0.7598], ["F", "4i", 0.4136, 0, 0.2528], ["F", "8j", 0.1055, 0.2085, 0.252]], "relaxed_in": "r²SCAN", "starting_structure": "a calculated one from the Alexandria database"}, "values": {"gap_slope_with_pressure_meV_per_GPa": null, "gap_slope_with_log_volume_eV": null, "least_direct_gap_slope_with_log_volume_eV": null, "log_moment_slope_with_log_volume": -0.28, "hydrostatic_bulk_modulus_GPa": 37.5}, "ground_state": {"method": "r²SCAN", "program": "dft", "energy_above_hull_meV_per_atom": 98, "band_gap_eV": 0.7, "band_gap_with_spin_orbit_eV": 0.62, "magnetic_order": "antiferromagnetic"}, "notes_on_the_results": {"notes": ["With 2% less and more volume (steps of 0.02 in ln V), and the shape and atoms relaxed, in the same magnetic order, the pressure changes by +0.82 and −0.68 GPa, which is a bulk modulus of 37.5 GPa. Each 1% of volume changes a by 0.69%, b by 0.11% and c by 0.19%, and the angles too.", "The r²SCAN gap changes by −36 meV when squeezed and by +23 meV when stretched. Those make no single slope. The squeezed side alone gives a dE/d ln V of 1.82 eV and the stretched side 1.13, and neither counts as a result.", "The least direct gap changes by −7 meV when squeezed and by −1 meV when stretched. Those make no single slope. The squeezed side alone gives a dE/d ln V of 0.36 eV and the stretched side −0.05, and neither counts as a result.", "The integral of the spin density's size, which is 0.21 μB per atom, changes by +0.61% when squeezed and by −0.52% when stretched, so d ln m/d ln V is −0.28.", "The remaining notes are on the crystal's structure and ground state.", "In its magnetic order, a distortion strains the crystal by up to 0.4% and shifts atoms by up to 0.02 Å, which is averaged out in the structure that is given.", "Without a U, the gap in r²SCAN of a compound with moments on an open d shell can be several times too narrow."]}, "run_times": {"this_property": ["r²SCAN relaxation in a fixed cell, 11 runs (22 atoms, 120 k-points, spin-polarised): from 26 s (1 step) to 56 s (6 steps) on 16 vCPUs, summing to 8.0 min.", "r²SCAN single point with band energies, 3 runs (22 atoms, 120 k-points, bands at 78 k-points, spin-polarised): 28 to 34 s each on 16 vCPUs (AMD EPYC), summing to 92 s.", "Together these used 2.5 vCPU-hours."]}}